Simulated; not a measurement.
{"material": "amorphous Ti₄₈La₃₅Nb₁₇ oxide", "family": "optical oxide films and glasses", "design": {"base": "Ti", "second": "La", "second_percent": 35, "third": "Nb", "third_percent": 17, "fourth": null, "fourth_percent": 0}, "nominal_atomic_percent": {"La": 12.03, "Nb": 5.84, "O": 65.64, "Ti": 16.49}, "method": "One cell of this glass, which learned potentials quenched from the melt and DFT then relaxed. One cell's values scatter about the glass's. Springs kept the hot anions from pairing. So fast a quench leaves more disorder than a real glass has, and the composition may really crystallise or unmix. VASP then calculated the cells in r²SCAN+rVV10 at one k-point, without spin. A cell counts as relaxed if no force is over 0.15 eV/Å. A learned potential proposes how the ions follow a strain or a field, and directions in which it slides are pinned. That can leave one cell's modulus a fifth too high. The moduli are Voigt's averages, an upper bound. Neighbours are counted within 1.32 times the cation's usual distance to its three nearest anions, and their means are over the cations. The mean bond length averages each kind of bond's median. The formation energy is from the elements' crystals and molecules, whose runs had their own cutoff and k-meshes, with no correction. The electrons' responses are plain r²SCAN's. The spectrum is of independent electrons on a finer mesh, with the empty bands raised by HSE06's shift. Tauc's line is fitted where α is 30,000 to 200,000 per cm, and no gap is given where it ends well below the cells' lowest transitions. The index is at 633 nm, from ε∞ in a finite field, with that spectrum's dispersion.", "check_against_measurements": {"summary": "Against measurements on dense films and bulk glasses of oxides and oxynitrides, this method's mean error, and its root-mean-square error in a change, were: density 1% low and 5% (45 cases); Young's modulus 18% low and 21% (29 cases); index 1% high and 3% (34 cases); dielectric constant κ 3% low and 37% (76 cases); Tauc gap 13% low and 23% (31 cases, and 1 with no value). Over amorphous materials of all sorts, they were 1% high and 2% for 50 bond lengths, and 1% high and 13% for 53 coordination numbers. No formation energy or thermal conductivity was compared.", "properties": {"density": {"bar": "met", "least_change_taken_as_resolved": "12%"}, "Young's modulus": {"bar": "missed, with an error in a change of 21% (23% among films), against a bar of 11% and 64% for predicting no change", "least_change_taken_as_resolved": "26%"}, "refractive index": {"bar": "missed, with an error in a change of 4.1% among films, against a bar of 3.5% and 19% for predicting no change", "least_change_taken_as_resolved": "7%"}, "dielectric constant κ": {"bar": "missed, with an error in a change of 37% (45% among films), against a bar of 15% and 90% for predicting no change", "least_change_taken_as_resolved": "57%"}, "Tauc gap": {"bar": "missed, with an error in a change of 23%, against a bar of 9% and 39% for predicting no change", "least_change_taken_as_resolved": "26%"}, "mean bond length": {"bar": "missed, with an error in a change of 2.7% among films, against a bar of 2% and 22% for predicting no change", "least_change_taken_as_resolved": "4%"}, "mean coordination number": {"bar": "missed, with an error in a change of 13% (15% among films), against a bar of 10% and 69% for predicting no change", "least_change_taken_as_resolved": "17%"}}}, "known_limit": "In the comparison with measurements, five of nine films with much La or Zr had a calculated κ of 1.6 to 1.8 times the measured one, though two of LaLuO₃ had a third too little. So a rise in κ that comes from adding either may not be real.", "atoms_in_the_cell": {"La": 13, "Nb": 5, "O": 66, "Ti": 17}, "density_g_per_cm3": 5.164, "youngs_modulus_gpa": 99.13, "mean_coordination": 6.457, "mean_bond_length_angstrom": 2.217, "formation_energy_ev_per_atom": -3.467, "bulk_modulus_gpa": 98.427, "shear_modulus_gpa": 37.207, "failures": [], "structure_from_the_learned_potential": {"cubic_cell_side_angstrom": 11.014, "positions_angstrom": {"La": [[6.888, 6.053, 1.166], [8.795, 11.0, 4.331], [8.448, 7.876, 8.123], [5.34, 7.421, 5.111], [10.916, 6.706, 1.914], [8.401, 4.334, 6.659], [2.701, 4.331, 3.031], [0.92, 9.277, 10.298], [3.933, 0.567, 4.232], [5.729, 2.267, 1.13], [9.347, 3.149, 10.732], [2.868, 0.836, 8.082], [3.599, 4.304, 6.67]], "Nb": [[3.706, 5.001, 10.741], [6.106, 4.203, 3.958], [6.205, 1.615, 6.668], [8.275, 10.117, 0.194], [8.855, 7.54, 4.549]], "O": [[3.87, 8.935, 8.687], [4.393, 5.045, 4.655], [5.467, 6.138, 10.151], [4.718, 8.444, 2.93], [7.227, 8.937, 3.971], [1.691, 2.528, 9.234], [1.154, 8.095, 6.266], [8.742, 6.491, 2.989], [6.893, 8.588, 0.994], [6.804, 2.945, 8.1], [7.32, 9.619, 9.608], [1.838, 5.356, 5.141], [8.946, 0.666, 10.235], [4.959, 10.962, 10.447], [10.197, 1.917, 4.635], [9.991, 9.816, 8.468], [6.285, 3.426, 5.744], [1.588, 2.657, 6.704], [0.575, 7.017, 10.781], [4.644, 4.803, 1.341], [7.764, 10.826, 1.895], [7.894, 5.455, 8.734], [6.074, 8.081, 8.076], [2.546, 10.679, 2.485], [10.937, 4.513, 9.598], [4.848, 2.803, 3.341], [2.146, 4.213, 0.432], [4.082, 9.392, 5.806], [9.162, 2.496, 2.191], [10.828, 6.975, 8.167], [6.972, 3.762, 10.715], [2.949, 6.405, 9.631], [5.489, 0.153, 7.833], [10.63, 4.497, 6.679], [6.426, 0.787, 5.016], [5.357, 5.448, 7.718], [2.135, 0.319, 10.583], [9.344, 8.964, 6.102], [10.726, 0.286, 2.617], [0.398, 2.232, 0.908], [8.109, 0.732, 7.04], [1.678, 5.098, 7.798], [2.435, 6.536, 2.155], [3.589, 7.005, 6.932], [2.314, 0.337, 5.831], [9.797, 2.553, 8.39], [8.163, 4.261, 4.394], [4.39, 3.683, 9.65], [1.647, 2.118, 3.839], [10.922, 4.271, 2.942], [10.948, 0.64, 7.156], [5.145, 10.978, 2.117], [4.327, 1.96, 6.523], [6.244, 6.044, 3.434], [2.023, 8.653, 3.904], [7.005, 3.873, 2.273], [0.964, 8.811, 1.643], [9.133, 5.07, 1.031], [0.126, 10.493, 5.034], [7.665, 6.85, 5.925], [1.614, 9.799, 7.972], [10.285, 6.514, 5.131], [10.041, 8.772, 3.46], [3.288, 9.032, 0.556], [9.637, 8.967, 0.248], [3.44, 1.915, 1.055]], "Ti": [[0.85, 6.041, 9.3], [2.888, 8.717, 6.92], [9.426, 0.654, 8.24], [10.939, 2.086, 2.837], [9.067, 4.249, 2.779], [6.392, 4.478, 9.124], [0.726, 6.102, 6.255], [1.926, 2.247, 0.033], [0.675, 9.744, 3.242], [4.685, 7.006, 8.578], [6.247, 9.449, 2.423], [2.866, 8.283, 2.304], [3.505, 10.816, 0.889], [5.5, 9.895, 9.082], [0.037, 9.632, 6.74], [0.438, 3.484, 8.003], [0.86, 1.402, 5.499]]}}, "structure_relaxed_by_dft": {"cubic_cell_side_angstrom": 11.0, "positions_angstrom": {"La": [[6.854, 6.052, 1.175], [8.763, 10.983, 4.338], [8.439, 7.86, 8.115], [5.356, 7.406, 5.142], [10.892, 6.705, 1.892], [8.392, 4.337, 6.652], [2.692, 4.321, 3.038], [0.917, 9.27, 10.279], [3.926, 0.531, 4.237], [5.741, 2.231, 1.133], [9.329, 3.159, 10.713], [2.87, 0.82, 8.084], [3.597, 4.288, 6.675]], "Nb": [[3.713, 5.004, 10.729], [6.095, 4.192, 3.948], [6.207, 1.596, 6.654], [8.261, 10.1, 0.203], [8.835, 7.533, 4.543]], "O": [[3.862, 8.944, 8.672], [4.397, 5.026, 4.653], [5.451, 6.149, 10.143], [4.713, 8.443, 2.956], [7.231, 8.911, 3.981], [1.704, 2.53, 9.22], [1.149, 8.077, 6.254], [8.731, 6.471, 2.979], [6.869, 8.578, 1.001], [6.801, 2.956, 8.08], [7.314, 9.595, 9.603], [1.845, 5.33, 5.133], [8.935, 0.663, 10.222], [4.968, 10.963, 10.448], [10.185, 1.909, 4.638], [9.969, 9.801, 8.443], [6.303, 3.378, 5.712], [1.583, 2.642, 6.696], [0.591, 7.021, 10.756], [4.634, 4.83, 1.356], [7.741, 10.815, 1.905], [7.889, 5.449, 8.737], [6.063, 8.077, 8.058], [2.53, 10.694, 2.457], [10.922, 4.513, 9.581], [4.845, 2.79, 3.341], [2.143, 4.221, 0.411], [4.112, 9.383, 5.796], [9.146, 2.505, 2.196], [10.796, 6.955, 8.145], [6.96, 3.743, 10.704], [2.944, 6.401, 9.606], [5.509, 0.157, 7.836], [10.624, 4.478, 6.657], [6.399, 0.748, 4.998], [5.349, 5.452, 7.703], [2.13, 0.319, 10.574], [9.327, 8.939, 6.077], [10.691, 0.281, 2.609], [0.4, 2.242, 0.922], [8.122, 0.767, 6.994], [1.676, 5.094, 7.784], [2.409, 6.533, 2.188], [3.578, 7.007, 6.916], [2.301, 0.304, 5.846], [9.798, 2.553, 8.377], [8.147, 4.274, 4.387], [4.389, 3.69, 9.618], [1.643, 2.111, 3.842], [10.913, 4.271, 2.932], [10.944, 0.626, 7.157], [5.131, 10.967, 2.123], [4.322, 1.946, 6.519], [6.24, 6.047, 3.44], [2.035, 8.697, 3.914], [7.004, 3.871, 2.268], [0.978, 8.795, 1.654], [9.121, 5.08, 1.016], [0.117, 10.479, 5.03], [7.664, 6.814, 5.929], [1.603, 9.768, 7.966], [10.278, 6.505, 5.11], [10.027, 8.749, 3.447], [3.289, 9.019, 0.564], [9.631, 8.952, 0.257], [3.454, 1.931, 1.031]], "Ti": [[0.851, 6.035, 9.279], [2.88, 8.714, 6.887], [9.42, 0.668, 8.228], [10.899, 2.09, 2.834], [9.054, 4.273, 2.776], [6.387, 4.464, 9.111], [0.722, 6.092, 6.233], [1.928, 2.25, 0.033], [0.647, 9.743, 3.229], [4.674, 7.004, 8.568], [6.234, 9.437, 2.441], [2.853, 8.277, 2.321], [3.505, 10.8, 0.89], [5.492, 9.878, 9.082], [0.028, 9.621, 6.734], [0.445, 3.481, 7.992], [0.87, 1.401, 5.48]]}}, "run_times": ["melt and quench on the learned potential PET-MAD-S 1.6 (with VASP's single points, to correct its pressure), 6 runs (99 to 102 atoms): 5,845 to 15,187 s each on 4 vCPUs (AMD EPYC, Intel Xeon).", "r²SCAN+rVV10 relaxation in VASP, 6 runs (99 to 102 atoms): 538 to 2,567 s each on 16 vCPUs (AMD EPYC, Intel Xeon).", "r²SCAN response to a field in VASP, 4 runs (99 to 102 atoms): 1,994 to 4,393 s each on 16 vCPUs (AMD EPYC, Intel Xeon).", "r²SCAN+rVV10 force constants in VASP, 4 runs (99 to 102 atoms): 946 to 2,299 s each on 16 vCPUs (AMD EPYC, Intel Xeon).", "r²SCAN+rVV10 elastic constants in VASP, 6 runs (99 to 102 atoms): 1,348 to 2,733 s each on 16 vCPUs (AMD EPYC, Intel Xeon).", "HSE06 levels in VASP, 4 runs (99 to 102 atoms): 343 to 694 s each on 16 vCPUs (AMD EPYC, Intel Xeon).", "r²SCAN optical spectrum in VASP, 4 runs (99 to 102 atoms): 1,029 to 1,647 s each on 16 vCPUs (AMD EPYC, Intel Xeon).", "r²SCAN response to a field in VASP (again, by damped steps, as the Born charges had missed their sum rule) (102 atoms): 2,708 s on 16 vCPUs (Intel Xeon)."]}